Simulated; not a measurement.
{"step": "CH3CCH2* → CH3CCH* + H*", "face": "C54-TiSi₂(131)", "about": "Part of a network of reactions for the thermal atomic layer deposition of TiSi2 on itself. The slab was cut from the crystal at rev-vdW-DF2's lattice (a = 4.805, b = 8.267, c = 8.541 Å), and is 7.5 Å thick, with its lowest 50% of atoms held and Si and Ti outermost. In rev-vdW-DF2 its surface energy is 10% above that of the lowest face that was tried, (111), at chemical potentials midway between those of the film's equilibria with its two neighbouring solids. In rev-vdW-DF2's tests of this slab with Cl, CO and an adatom, a finer k-mesh than the energies' moved an energy of adsorption by up to 0.01 eV (0.8%), a wider cell (where the site was the same) by 0.008 eV (0.5%), and more held layers by 0.01 eV (0.7%), where the percentages are of those energies' mean size. By rev-vdW-DF2's static energies this ending would take up more Si even at the film's Si-poor limit, so a lone fragment here binds to a face that would probably be partly covered. The film is taken to be this form of the crystal, though it may grow in another, or be amorphous.", "method": "Plane-wave PAW DFT in our DFT code. rev-vdW-DF2 made the structures and vibrations, from starts that learned potentials proposed, and r²SCAN+rVV10, optB88-vdW and RPBE are single points on those structures. optB88-vdW is close kin to rev-vdW-DF2, so their agreement shows little, and RPBE has no dispersion, so it binds large fragments too weakly. A star marks what is adsorbed. Each fragment is alone in its cell on a clean face, where a film that grows is crowded and rough. Energies are electronic, with no zero-point energy unless they say so. The slab is Ti24Si48, with its lowest 36 atoms held, in a cell of 1.11 nm² by 25 Å, with a dipole correction. Its k-mesh is 2×2 shifted for structures and 3×3 shifted for energies, which are extrapolated from a Gaussian smearing of 0.2 eV. Each energy had a search for lower electronic states. rev-vdW-DF2's also tested for a magnet, and the other methods have spin only where it found one. Wavenumbers are with the slab held still, so by the reduced mass the stretch of a bond to one of its atoms is too low, by up to about half where that atom is much the lighter. Reactants and products are each at their lowest found, and apart, from runs that aren't among those timed here. Atoms count as bonded within 1.22 times the sum of their covalent radii plus 0.1 Å, and hollows of different stacking aren't told apart.", "search": "The learned potential PET-MAD began 18 scans and 40 guesses with the bonds half made, and refined the lowest, which it also tried at 24 other places. Another learned potential climbed from 32 copies of the lowest tops. DFT tried 3 of the lowest paths, and a lower one may exist. Moves between sites and conformers are taken to be faster than the step. One calculator jumped between all these structures, which is the likely cause of any warning on its trajectory's energy.", "known_errors": ["Against 15 barriers of small molecules on Ru, Rh, Ir and NiAl, derived from measurements (three are those of functionals that match molecular beams, one of them RPBE), the mean absolute error was 0.41 eV (46% of the mean size) in rev-vdW-DF2, 0.50 (55%) in r²SCAN+rVV10, 0.35 (39%) in optB88-vdW and 0.16 (18%) in RPBE. On average rev-vdW-DF2 put the 7 from the gas 0.56 eV (77%) too low, the 5 splittings on the surface 0.29 eV (31%) too low and the 3 recombinations 0.28 eV (22%) too high. In rev-vdW-DF2, 29 differences between them of over 0.2 eV (0.87 on average) were 58% off, and 86% had the right sign. So rev-vdW-DF2 missed our pass mark (0.2 eV and 25%, with differences under 50% off and 85% right in sign). RPBE met it. Trends between faces are barely tested. No measured case had a halogen, a precursor or a large ligand, or was on Mo or a silicide.", "A random 162 steps were searched again on PET-MAD alone, about three times as hard and from another seed. In rev-vdW-DF2 its top was over 0.1 eV lower (about 14% of a typical barrier) in 24, and that much higher in 11. Only 10 of the lower ones were converged saddles that lead to the products, and those were at most 0.5 eV lower.", "As a test of the program alone, VASP made r²SCAN+rVV10 single points on the same structures for 1099 steps of smaller fragments without spin. Its barriers differed from our DFT code's by a mean 0.004 eV (0.6% of their mean size), and by at most 0.03."], "outcome": "The top is a saddle that was converged on DFT's forces, with a negative curvature along its mode. DFT relaxations from its two sides gave the structures before and after it. Those could stop at 0.05 eV/Å, so either may be a shelf and no true minimum.", "top_above_the_reactants_eV": {"rev-vdW-DF2": 0.42, "r²SCAN+rVV10": 0.45, "optB88-vdW": 0.42, "RPBE": 0.24, "range": "0.21 eV, 55% of their mean size (0.03 eV without RPBE)"}, "reaction_energy_eV": {"rev-vdW-DF2": -0.07, "r²SCAN+rVV10": -0.08, "optB88-vdW": -0.12, "RPBE": -0.28, "range": "0.21 eV, 153% of their mean size (0.05 eV without RPBE)", "signs": "agree"}, "rates": {"about": "By transition-state theory, at kT/h over the highest in free energy of the top and the two sides, with no tunnelling, diffusion or count of equivalent paths. Where two fragments meet, a constant is per site, and is to be multiplied by both coverages. The adsorbate's atoms vibrate harmonically on a rigid slab, with imaginary modes and those under 50 cm⁻¹ raised to that, which understates the entropy of what is loosely bound.", "°C": [200, 300, 400], "forward": {"rev-vdW-DF2_zero_point_change_to_the_top_eV": -0.1, "rev-vdW-DF2_prefactor_over_the_top_at_300_°C_per_s": "1.1e+13", "log10_rate_constant_per_s": {"rev-vdW-DF2": [9.5, 10.2, 10.7], "r²SCAN+rVV10": [9.2, 9.9, 10.5], "optB88-vdW": [9.5, 10.2, 10.7], "RPBE": [11.5, 11.8, 12.0], "range": [2.3, 1.9, 1.5], "range_without_RPBE": [0.3, 0.3, 0.2]}}, "backward": {"rev-vdW-DF2_zero_point_change_to_the_top_eV": -0.02, "rev-vdW-DF2_prefactor_over_the_top_at_300_°C_per_s": "6.0e+12", "log10_rate_constant_per_s": {"rev-vdW-DF2": [7.7, 8.6, 9.3], "r²SCAN+rVV10": [7.3, 8.3, 9.0], "optB88-vdW": [7.1, 8.2, 8.9], "RPBE": [7.5, 8.4, 9.1], "range": [0.6, 0.4, 0.4], "range_without_RPBE": [0.6, 0.4, 0.4]}}}, "in_rev-vdW-DF2": {"apart": {"CH3CCH2*": "C to 1 Si and 1 Ti; H to 1 Ti (×2); C to 2 Si and 1 Ti; C to 1 Ti", "CH3CCH*": "C to 1 Si and 1 Ti (×2)", "H*": "H to 2 Ti"}, "along_the_path": {"before": {"eV_against_the_top_on_the_structures_mesh": -0.05, "parting_C1–H2_Å": 1.21, "bonded": "C to 1 Si and 1 Ti (×2); H to 1 Ti"}, "top": {"eV_against_the_top_on_the_structures_mesh": 0.0, "parting_C1–H2_Å": 1.43, "bonded": "C to 1 Si and 1 Ti (×2); H to 1 Ti"}, "after": {"eV_against_the_top_on_the_structures_mesh": -0.48, "parting_C1–H2_Å": 2.34, "bonded": "C to 1 Si and 1 Ti (×2); H to 2 Ti"}}, "at_the_top": {"bonds_to_the_slab_Å": {"C1–Si(s)": [1.93], "C1–Ti(s)": [2.29], "H2–Ti(s)": [1.85], "C4–Si(s)": [1.87], "C4–Ti(s)": [2.39]}, "own_bonds_Å": {"C1–H3": 1.1, "C1–C4": 1.43, "C4–C5": 1.51, "C5–H6": 1.1, "C5–H7": 1.1, "C5–H8": 1.1}, "bader_charge_e": -1.73, "bader_charges_e": {"C1": -0.75, "H2": -0.2, "H3": 0.04, "C4": -0.84, "C5": 0.03, "H6": -0.02, "H7": 0.01, "H8": 0.0}, "work_function_eV": {"clean": 4.38, "with_it": 4.06}, "d_band_centre_of_the_bonded_atoms_when_clean_eV": 1.23, "largest_move_of_a_slab_atom_Å": 0.3, "wavenumbers_cm-1": "775i 122 184 199 300 325 422 480 632 805 939 952 979 1026 1146 1273 1342 1418 1419 1516 2895 2950 2956 2968", "structure_Å": "C1 0.00 0.00 1.45; H2 0.13 1.35 1.02; H3 -0.40 0.35 2.42; C4 1.26 -0.68 1.42; C5 2.22 -0.52 2.58; H6 3.25 -0.80 2.30; H7 1.91 -1.16 3.42; H8 2.24 0.52 2.94; Ti(s) 0.97 0.72 -0.50; Si(s) -1.26 -0.61 0.13; Si(s) 1.61 -1.88 0.03"}}, "run_times": ["a search for a fragment's poses with the learned potential PET-MAD (80 atoms): 488 s on 16 vCPUs (AMD EPYC).", "a search for a step's saddles with the learned potential PET-MAD (80 atoms): 575 s on 16 vCPUs (AMD EPYC).", "rev-vdW-DF2 search for a saddle and its ends in our DFT code, with the learned potential PET-MAD choosing the steps, 2 runs (80 atoms): 532 to 556 s each on 16 vCPUs (Intel Xeon).", "rev-vdW-DF2 relaxation of a slab in our DFT code (72 atoms): 31 s on 16 vCPUs (AMD EPYC).", "rev-vdW-DF2 single point on a slab in our DFT code, with a search for lower electronic states, 3 runs (72 to 80 atoms): 14 to 344 s each on 16 vCPUs (AMD EPYC).", "r²SCAN+rVV10 single point on a slab in our DFT code, with a search for lower electronic states, 2 runs (72 to 80 atoms): 104 to 363 s each on 16 vCPUs (AMD EPYC, Intel Xeon).", "optB88-vdW single point on a slab in our DFT code, with a search for lower electronic states, 2 runs (72 to 80 atoms): 31 to 51 s each on 16 vCPUs (AMD EPYC, Intel Xeon).", "RPBE single point on a slab in our DFT code, with a search for lower electronic states, 2 runs (72 to 80 atoms): 36 to 40 s each on 16 vCPUs (AMD EPYC, Intel Xeon).", "searches for saddles and their ends with a learned potential, and not DFT (80 atoms): 20 s on one shared H100.", "rev-vdW-DF2 force constants of an adsorbate by finite differences in our DFT code, 2 runs (80 atoms): 234 to 289 s each on 16 vCPUs (AMD EPYC)."]}